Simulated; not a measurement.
{"formula": "La4IrSe3", "space_group": "Cmmm", "property": "electric field gradients and quadrupole couplings", "method": {"name": "r²SCAN+rVV10", "program": "dft", "known_error": "These runs use's own PAW data, which differ from the ground state's."}, "notes": ["The gradients are for atoms at rest. Vzz is the tensor's principal value of largest size. A coupling is the size of eQVzz/h, for the isotope's tabulated quadrupole moment Q (Stone, IAEA, INDC(NDS)-0833, 2021). A site's number counts its element's sites in the structure's order.", "Spin–orbit coupling is left out, which can move the gradients at and beside Ir. In our tests it moved some heavy elements' by next to nothing, and Bi's in Bi₂Se₃ by over half."], "caution": "Some of these results are doubtful; see the notes after them.", "values": {"sites": {"La1": {"Vzz_1e21_V_per_m2": 3.27, "asymmetry": 0.59, "isotope": "139La", "quadrupole_coupling_size_MHz": 16.3, "highest_NQR_line_MHz": 3.36}, "La2": {"Vzz_1e21_V_per_m2": -3.54, "asymmetry": 0.85, "isotope": "139La", "quadrupole_coupling_size_MHz": 17.6, "highest_NQR_line_MHz": 3.49}, "Ir": {"Vzz_1e21_V_per_m2": 44.5, "asymmetry": 0.57, "Vzz_axis": "along b (towards a neighbouring La)", "isotope": "191Ir", "quadrupole_coupling_size_MHz": 879, "highest_NQR_line_MHz": 462}, "Se1": {"Vzz_1e21_V_per_m2": 3.21, "asymmetry": 0.42}, "Se2": {"Vzz_1e21_V_per_m2": -4.5, "asymmetry": 0.45}}}, "structure": {"cell": {"a": 8.853, "b": 12.038, "c": 4.243}, "sites": [["La", "4g", 0.2615, 0, 0], ["La", "4j", 0, 0.2684, 0.5], ["Ir", "2c", 0.5, 0, 0.5], ["Se", "2d", 0, 0, 0.5], ["Se", "4e", 0.25, 0.25, 0]], "relaxed_in": "r²SCAN+rVV10", "starting_structure": "a calculated one from the Alexandria database"}, "ground_state": {"method": "r²SCAN+rVV10", "program": "dft", "energy_above_hull_meV_per_atom": 21, "magnetic_order": "none"}, "notes_on_the_results": {"notes": ["By Löwdin's projections in the DFT code, Ir's d orbitals hold 8.09 electrons, and dxy + dx²−y² − (dxz + dyz)/2 − dz² is +0.13, with z along the axis of Vzz. These counts move charge from anions to cations, so they compare only between sites with like neighbours, and to about 0.03 electron. A positive imbalance makes Vzz more positive, but uneven p orbitals, which aren't counted, often outweigh it.", "The gradient at Ir is less sure than the known error says.", "At La1, La2, Se1 and Se2, a coarser mesh of k-points may change the gradient by up to a quarter, or by 0.04 × 10²¹ V/m² where it is small.", "Where the asymmetry is near 1, Vzz's sign and axis say little."]}, "run_times": {"this_property": ["r²SCAN+rVV10 single point with electric field gradients (8 atoms, 1,920 k-points): 3.1 min on 4 vCPUs (Intel Xeon).", "r²SCAN+rVV10 single point with electric field gradients on a coarser k-mesh as a check (8 atoms, 864 k-points): 64 s on 4 vCPUs (Intel Xeon).", "r²SCAN+rVV10 single point (8 atoms, 384 k-points): 38 s on 4 vCPUs (AMD EPYC).", "Together these used 19 vCPU-minutes."]}}